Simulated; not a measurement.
{"formula": "HgCdS2", "space_group": "P-4m2", "property": "vacancy", "of": {"defect": "Hg vacancy", "charge": 0}, "method": {"name": "r²SCAN+rVV10 supercell, relaxed in a fixed cell", "program": "dft", "known_error": "In 25 pure metals the vacancy's energy was 0.3 eV from the measured one on average and up to 1.1 eV off, and five vacancies other than O's in compounds with a gap were 0.2 to 1.1 eV too low; no alloy or metallic compound was checked, and of magnetic compounds only two oxides, whose O vacancies were 0.3 and 0.9 eV too high."}, "notes": ["Only the neutral defect was calculated, though in a crystal with a gap a charged one may cost less.", "The values leave out spin–orbit coupling.", "The remaining notes are on the crystal's structure and ground state.", "Without spin–orbit coupling, a narrow gap in r²SCAN+rVV10 of a compound of Sb, Te, Hg or Tl can be too wide as well as too narrow."], "values": {"formation_energy_with_its_atom_put_in_its_element_eV": null, "element_as": null, "change_of_net_moment_muB": null}, "structure": {"cell": {"a": 4.16, "c": 5.85}, "sites": [["Hg", "1a", 0, 0, 0], ["Cd", "1c", 0.5, 0.5, 0.5], ["S", "2g", 0, 0.5, 0.2533]], "relaxed_in": "r²SCAN+rVV10", "starting_structure": "a calculated one from the Open Quantum Materials Database"}, "ground_state": {"method": "r²SCAN+rVV10", "program": "dft", "energy_above_hull_meV_per_atom": 26, "magnetic_order": "none"}, "notes_on_the_results": {"notes": ["Its energy isn't settled. Of the 35 atoms over 5.9 Å away, it moves 2 by more than the 0.5 Å that is allowed. The largest such move is Hg's 0.90 Å, so the supercell may be too small for it, or the crystal unstable. In a supercell of 64 atoms that repeats every 11.8 Å, the calculation gave 2.28 eV for the vacancy, against solid Hg (space group R-3m). A lone vacancy's energy in this crystal may be very different, so nothing here counts as a value. A learned potential (PET-OMat) gave DFT its first guess. Two further starting structures for DFT had a new bond between two of the vacancy's anions. Those gave no clearly lower form."]}, "run_times": {"this_property": ["The learned potential PET-OMat, relaxations of a supercell with a vacancy (63 atoms, 1 defect position): 38 s on 16 vCPUs (AMD EPYC).", "r²SCAN+rVV10 relaxation in a fixed cell, 5 runs (9 k-points): from 58 s (63 atoms, 5 steps) to 3.2 min (64 atoms, 8 steps) on 16 vCPUs (Intel Xeon), summing to 8.6 min.", "r²SCAN+rVV10 single point, 10 runs (63 atoms): from 13 s (9 k-points) to 3.7 min (9 k-points, spin-polarised) on 16 vCPUs, summing to 13 min.", "r²SCAN+rVV10 single point (4 atoms, 144 k-points): 9 s on 4 vCPUs (Intel Xeon).", "Together these used 6.0 vCPU-hours.", "Its runs, timed or not, include those on the perfect crystal, but not any shared ones behind its element's energy."]}}